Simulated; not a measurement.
{"formula": "Mg4CdSe5", "space_group": "P3m1", "property": "lattice thermal conductivity", "of": {"temperature_K": 300}, "method": {"name": "the phonons' Boltzmann equation with three-phonon, four-phonon and isotope scattering, and wave-like tunnelling between branches, on forces from r²SCAN+rVV10", "program": "The DFT code, phono3py 4.13 and FourPhonon 1.3, with our own scripts for the force constants", "known_error": "In our test of r²SCAN near 300 K on 44 crystals that are bonded in three dimensions, it lay typically 13% above single crystals' measured values and 50% above polycrystals', and one in ten was off by a factor of 2."}, "notes": ["Mg and Cd are ordered here on sites with like surroundings, over which a real sample may mix them at random. The conductivity is the ordered model's. Scattering by disorder is left out, so the disordered alloy's may be several times lower, above all where it mixes unlike masses.", "The conductivity is a mean over directions, for the perfect lattice as it is at 0 K, whether or not that survives to this temperature.", "The force constants were fitted to the forces in 70 randomly displaced supercells, with Born charges found by perturbation theory with r²SCAN.", "The strongest bonds set the cubic forces' share, which says little of a loosely held atom.", "The carriers' medians are weighted by the heat that each mode carries, and that of the free path needn't be the product of the other two. These medians follow whichever modes still carry the heat, so more scattering can raise them.", "The carriers' speed along a direction is only its part that way, and the figures that name no direction are of the mean.", "Branches are counted from the lowest at each wavevector.", "The phonons' mesh has 363 wavevectors, and a listed mode's share of the heat is that of all its equivalent wavevectors together. The modes nearest Γ also stand for the longer waves that the mesh misses, so their shares, and those of the lowest frequencies, depend on the mesh. The four-phonon rates are sampled at random, so the lifetime and share of a mode that is scattered mostly that way can be far off.", "Tunnelling between branches is in the conductivity, and is left out of the shares of the heat and of the medians.", "The grains' walls are taken to scatter every phonon. The values by axis within one grain have the bulk crystal's tunnelling.", "This cell is nearly made up of copies of a smaller one, whose branches it folds together, so tunnelling's share isn't settled. In our test, on structures that a learned potential relaxed and with its forces, practically pure MgO, Si and AlN in cells of 16 to 64 atoms got 11 to 25% less conductivity than in their own cells, and up to 22% of it counted as tunnelling, against under 1%.", "An element's sites are numbered in the order in which the structure lists them.", "Wavevectors q are in the reciprocal axes of the conventional cell.", "The remaining notes are on the crystal's structure and ground state.", "The gap in r²SCAN+rVV10 is typically 20 to 30% too narrow, by our tests."], "caution": "Some of these results are doubtful; see the notes after them.", "structure": {"cell": {"a": 4.232, "c": 34.205}, "sites": [["Mg", "1a", 0, 0, 0], ["Mg", "1a", 0, 0, 0.1974], ["Mg", "1a", 0, 0, 0.395], ["Mg", "1a", 0, 0, 0.5926], ["Mg", "1a", 0, 0, 0.7964], ["Mg", "1b", "1/3", "2/3", 0.0986], ["Mg", "1b", "1/3", "2/3", 0.2962], ["Mg", "1b", "1/3", "2/3", 0.4938], ["Cd", "1b", "1/3", "2/3", 0.6932], ["Cd", "1b", "1/3", "2/3", 0.8968], ["Se", "1a", 0, 0, 0.1222], ["Se", "1a", 0, 0, 0.3198], ["Se", "1a", 0, 0, 0.5174], ["Se", "1a", 0, 0, 0.7212], ["Se", "1a", 0, 0, 0.9248], ["Se", "1b", "1/3", "2/3", 0.0234], ["Se", "1b", "1/3", "2/3", 0.221], ["Se", "1b", "1/3", "2/3", 0.4186], ["Se", "1b", "1/3", "2/3", 0.6158], ["Se", "1b", "1/3", "2/3", 0.8194]], "relaxed_in": "r²SCAN+rVV10", "starting_structure": "a calculated one from the Alexandria database"}, "values": {"conductivity_W_per_m_K": 7.9, "conductivity_by_axis_W_per_m_K": {"a": 10, "b": 10, "c": 3.8}, "isotopically_pure_conductivity_W_per_m_K": 8.4, "conductivity_in_100_nm_grains_W_per_m_K": 4.8, "conductivity_by_axis_within_one_100_nm_grain_W_per_m_K": {"a": 6.4, "b": 6.4, "c": 1.5}, "frequency_below_which_heat_is_carried_in_100_nm_grains_cm-1": {"50%": 67, "90%": 111}, "percent_of_heat_by_the_lowest_three_branches_in_100_nm_grains": 11, "lattice_thermal_diffusivity_mm2_per_s": 5.4, "isochoric_heat_capacity_MJ_per_m3_K": 1.45, "heat_carriers": {"median_free_path_nm": 47, "median_speed_km_per_s": 1.8, "median_lifetime_ps": 24, "percent_of_heat_capacity_that_carries_half_the_heat": 3.2}, "heat_carriers_along_the_best_direction": {"median_speed_km_per_s": 1.5, "median_lifetime_ps": 23, "percent_of_heat_capacity_that_carries_half_the_heat": 2.7}, "heat_carriers_along_the_worst_direction": {"median_speed_km_per_s": 1.9, "median_lifetime_ps": 93, "percent_of_heat_capacity_that_carries_half_the_heat": 0.1}, "frequency_below_which_heat_is_carried_cm-1": {"50%": 55, "90%": 97}, "percent_of_heat_by_frequency_cm-1": {"0 to 20": 15, "20 to 40": 19, "40 to 60": 21, "60 to 80": 22, "80 to 100": 14, "100 to 120": 4, "over 120": 5}, "percent_of_heat_by_branch": {"1": 8, "2": 8, "3": 4, "4": 4, "5": 6, "6": 6, "7 to 60": 64}, "modes_that_carry_the_most_heat": [{"branch": 5, "at": "q = (0, 0, 1/3)", "equivalent_wavevectors": 2, "frequency_cm-1": 15, "speed_km_per_s": 4.5, "lifetime_ps": 440, "percent_of_heat": 3.4}, {"branch": 8, "at": "q = (1/11, 0, 0)", "equivalent_wavevectors": 6, "frequency_cm-1": 36, "speed_km_per_s": 3.5, "lifetime_ps": 51, "percent_of_heat": 2.5}, {"branch": 2, "at": "q = (1/11, 0, 0)", "equivalent_wavevectors": 6, "frequency_cm-1": 17, "speed_km_per_s": 2.0, "lifetime_ps": 150, "percent_of_heat": 2.3}, {"branch": 1, "at": "q = (1/11, 0, 0)", "equivalent_wavevectors": 6, "frequency_cm-1": 16, "speed_km_per_s": 1.7, "lifetime_ps": 190, "percent_of_heat": 2.1}, {"branch": 9, "at": "q = (0, 1/11, 1/3)", "equivalent_wavevectors": 6, "frequency_cm-1": 40, "speed_km_per_s": 3.2, "lifetime_ps": 56, "percent_of_heat": 2.0}, {"branch": 9, "at": "q = (1/11, 0, 1/3)", "equivalent_wavevectors": 6, "frequency_cm-1": 40, "speed_km_per_s": 3.2, "lifetime_ps": 47, "percent_of_heat": 1.7}, {"branch": 2, "at": "q = (0, 1/11, 1/3)", "equivalent_wavevectors": 6, "frequency_cm-1": 17, "speed_km_per_s": 1.6, "lifetime_ps": 150, "percent_of_heat": 1.4}, {"branch": 10, "at": "q = (0, 0, 1/3)", "equivalent_wavevectors": 2, "frequency_cm-1": 30, "speed_km_per_s": 4.4, "lifetime_ps": 100, "percent_of_heat": 1.2}], "heat_capacity_weighted_anharmonic_linewidth_percent_of_frequency": 1.1, "cubic_forces_at_classical_thermal_displacements_percent_of_harmonic": 22, "four_phonon_percent_of_heat_carrying_phonons_scattering": 18, "tunnelling_percent_of_conductivity": null}, "ground_state": {"method": "r²SCAN+rVV10", "program": "dft", "energy_above_hull_meV_per_atom": 17, "magnetic_order": "none"}, "notes_on_the_results": {"notes": ["The conductivity would be 25% higher without four-phonon scattering, and 2% lower in the relaxation-time approximation.", "Our own correction for the longest sound waves, which phono3py's mesh samples poorly, gives 5% of the conductivity.", "By the fitted force constants, the lowest optical mode at Γ is 18 cm⁻¹, moving the atoms mostly perpendicular to c, with 64% of its kinetic energy on Se (14% on Se2 and 10% on Se8), 21% on Cd (11% on Cd1 and 10% on Cd2) and 15% on Mg; and the lowest mode of the waves that double the cell, at A, is 9 cm⁻¹, moving the atoms mostly perpendicular to c, with 57% of its kinetic energy on Se (12% on Se10 and 12% on Se5), 32% on Cd (17% on Cd2 and 16% on Cd1) and 11% on Mg. Under 40 cm⁻¹ the fit can be off by tens of cm⁻¹, and can hide a weak instability.", "In its harmonic spectrum, by frozen waves, a mode at Γ or on the zone's boundary is too soft, beside the calculation's noise, to be sure of its frequency or that it's real."]}, "run_times": {"this_property": ["Drawing of randomly displaced supercells: 2 s on 4 vCPUs (Intel Xeon).", "r²SCAN+rVV10 single point, 74 runs: from 28 s (60 atoms, 8 k-points) to 91 s (60 atoms, 9 k-points) on 16 vCPUs (AMD EPYC), summing to 60 min.", "r²SCAN DFPT permittivity and Born charges with their ground state (20 atoms, 49 k-points, further k-points of its own for the field's response): 2.6 min on 16 vCPUs (AMD EPYC).", "phono3py and FourPhonon, phonon Boltzmann transport with three-phonon scattering and randomly sampled four-phonon processes, after a fit of force constants to given forces (20 atoms, 363 three-phonon q-points): 6.1 min on 16 vCPUs (AMD EPYC).", "Together these used 18 vCPU-hours."]}}